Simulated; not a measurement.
{"material": "amorphous Nb₀.₈Y₀.₂O₂.₃ on Si", "family": "amorphous insulators on silicon, germanium and other cubic channels", "design": {"channel": "Si", "host": "Nb", "guest": "Y", "share": 0.2, "nitrogen": 0}, "what": "band alignment of amorphous Nb₀.₈Y₀.₂O₂.₃ and Si(001), as the mean of 10 stacks", "method": "A stack is periodic, with two abrupt interfaces on Si(001), and has no native oxide, interlayer, hydrogen or fixed charge. The insulator has just enough extra anions to take the electrons of the faces' cut bonds. The insulator was melted and quenched between the faces by the learned potential PET-MAD, with every mass set to 25 u, under restraints that keep the channel whole, its back bonds free of anions, the anions apart and the film unpolarised. Then r²SCAN relaxed it for up to about eight steps at one k-point, with the channel's inner planes held, and lined up the two sides by the potentials at their atoms. The insulator's edges are medians over 6 cells of the glass alone, which PET-MAD quenched and r²SCAN relaxed. They are from PBE0 with 1/ε∞ of exact exchange, in one snapshot of PET-MAD's zero-point and 300 K vibrations. The channel's edges are HSE06's at r²SCAN's lattice, with the valence edge raised as spin–orbit coupling raises r²SCAN's. The code is our DFT code, but for the channel's lattice and spin–orbit shift and the glass's ε∞, which are VASP's. The optical permittivity is from r²SCAN in VASP.", "check_against_measurements": {"summary": "This method failed its check, against internal photoemission from one group on 12 channels and photoemission from seven groups on silicon. Between channels, a change in the insulator's conduction edge over the channel's valence edge was 0.68 eV off (root mean square), where 0.5 was allowed and predicting no change gives 0.70. A change of insulator was 0.69 eV off for electrons, against 0.64, and 0.87 for holes, against 0.92. Without silica, both were about twice as far off as predicting no change. Against internal photoemission, the conduction edges of insulators other than silica lay 0.5 eV too low on silicon, on average, and 0.5 eV too high on germanium. Barriers for holes were 0.7 eV too high on average, and Al₂O₃'s and HfO₂'s on silicon 0.9 to 2.3 eV too high. Nine of the alloy channels weren't compared, SiGe among them. The channel's gap, which the barrier for electrons subtracts, is unchecked, as are the density, the permittivity and the bonds.", "properties": {}}, "caveats": ["The potential feels no long-range field, and it sets where the ions near the interface end up, and so the interface's dipole. Melting eight pairs again in r²SCAN moved their mean barriers by up to 0.7 eV, and the standard errors leave that out.", "A stack has a gap if r²SCAN gives it over 0.3 eV at its one k-point. The others are averaged in, and the mean is unsound if they are the majority.", "By our own rule, a cell is partly crystallised if its cations' strongest Bragg peak is over half a perfect crystal's. Glassy ones have 0.15 to 0.4 of it, and some lie between.", "The hybrid's gaps of these glasses can miss those of real films by about 2 eV either way. Silica's is 9.9 eV against a measured 8.9 (Afanas'ev and Stesmans, 2000)."], "percent_of_stacks_with_a_gap": 30.0, "channel_gap_ev": 1.117, "values": {"electron_barrier_ev": null, "hole_barrier_ev": null, "insulator_gap_ev": 5.302}, "standard_errors_of_sampling": {"electron_barrier_ev": 0.073, "hole_barrier_ev": 0.087, "insulator_gap_ev": 0.1}, "standard_deviation_between_stacks_ev": 0.188, "with_the_glass_edges_from": {"r2scan": {"electron_barrier_ev": null, "hole_barrier_ev": null}, "hse06": {"electron_barrier_ev": null, "hole_barrier_ev": null}, "dielectric_dependent_pbe0_at_rest": {"electron_barrier_ev": null, "hole_barrier_ev": null}}, "partly_crystallised_but_counted_with_the_rest": {"stacks": "0 of 10", "cells_of_the_glass": "0 of 6"}, "definitions": "The barrier for holes is the channel's valence edge less the insulator's, and that for electrons is the insulator's conduction edge less the channel's. By our own rule, the glass's valence edge passes over one filled level for every 20 anions, which in oxides usually puts it 0.2 to 0.7 eV under the highest, and with nitrogen can put it further. Its conduction edge passes over up to as many empty levels that are spread over fewer than ten atoms.", "notes_on_the_results": {"why_null": "Most of this design's stacks have no gap, so charge can cross their interfaces and pin the line-up. The mean barriers are left null, as are those of each stack with no gap."}, "run_times": ["r²SCAN and HSE06 on the channel's crystal in our DFT code (8 atoms): 26 s on 16 vCPUs (Intel Xeon).", "melt, quench and vibrations of the glass with PET-MAD, 6 runs (99 atoms): 2,454 to 2,585 s each on 4 vCPUs (AMD EPYC).", "r²SCAN relaxation of the glass in our DFT code, 6 runs (99 atoms): 217 to 1,347 s each on 16 vCPUs (AMD EPYC, Intel Xeon).", "levels of the glass in our DFT code, once with HSE06 and twice with dielectric-dependent PBE0, 6 runs (99 atoms): 314 to 1,065 s each on 16 vCPUs (AMD EPYC, Intel Xeon).", "melt and quench of the insulator on the channel with PET-MAD, 10 runs (216 atoms): 656 to 1,357 s each on 16 vCPUs (AMD EPYC, Intel Xeon).", "r²SCAN relaxation of the stack in our DFT code, 10 runs (216 atoms): 137 to 649 s each on 16 vCPUs (AMD EPYC, Intel Xeon)."]}